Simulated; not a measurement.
{"formula": "Ba8Sb3AsBr4", "space_group": "R-3m", "property": "Bader charges", "method": {"name": "r²SCAN+rVV10, with Bader's analysis of the density", "program": "our DFT code", "known_error": "In our tests on over 100 crystals, our DFT code's and VASP's mean charges of an element differed by 0.01 e in the median, and by about 0.3 e at most, in perchlorates, where our DFT code's match a calculation with all the electrons."}, "notes": ["A Bader charge is not an oxidation state: in a salt it's usually smaller, and in an alloy it also counts how the atoms share the space.", "Our own script averages the atoms' charges, and gives any maximum of the density on a bond between two like atoms of a non-metal or metalloid to those atoms.", "The values leave out spin–orbit coupling.", "The remaining notes are on the crystal's structure and ground state.", "Without spin–orbit coupling, a narrow gap in r²SCAN+rVV10 of a compound of Sb, Te, Hg or Tl can be too wide as well as too narrow.", "With spin–orbit coupling a gap in r²SCAN+rVV10 is usually too narrow, so it needn't be nearer the real one than the gap without."], "values": {"mean_charges_e": {"Ba": 1.36, "Sb": -1.83, "As": -1.89, "Br": -0.87}, "mean_basin_volumes_Å3": {"Ba": 31.1, "Sb": 57.8, "As": 49.9, "Br": 45.0}}, "structure": {"cell": {"a": 9.883, "c": 23.121}, "sites": [["Ba", "6c", 0, 0, 0.2451], ["Ba", "18h", 0.1621, 0.8379, 0.5767], ["Sb", "9d", 0.5, 0, 0.5], ["As", "3b", 0, 0, 0.5], ["Br", "3a", 0, 0, 0], ["Br", "9e", 0.5, 0, 0]], "relaxed_in": "r²SCAN+rVV10", "starting_structure": "a calculated one from the Alexandria database"}, "ground_state": {"method": "r²SCAN+rVV10", "program": "our DFT code", "energy_above_hull_meV_per_atom": 28, "magnetic_order": "none"}, "run_times": {"this_property": ["Our DFT code, r²SCAN+rVV10 single point with Bader charges (16 atoms, 4×4×4 k-mesh): 78 s on 4 vCPUs (Intel Xeon)."]}}